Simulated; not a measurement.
{"formula": "Na3Tl(PO4)2", "space_group": "C2/m", "property": "relaxed structure and formation energy", "method": {"name": "r²SCAN", "program": "dft", "known_error": "On oxides and halides in our tests, it missed measured formation enthalpies by 0.07 eV per atom and volumes by 1% on average. Its competing phases and elements may have used any of our builds. Put on one zero, their energies agreed within 0.13 meV per atom in nine of ten, but about one magnetic run in fifty ended in another state."}, "notes": ["A learned potential took the relaxation's first steps, and DFT finished it. No distortion of lower symmetry was looked for, except any that an order of spins or orbitals brings, so the crystal may be unstable against one.", "The values with spin–orbit coupling rest on a further run, with no atom moved. All the others leave it out.", "The hull is built from a list of measured and predicted phases of these elements, in the same method. Most of those were relaxed by a learned potential and then loosely by DFT, which in a few left the potential's cell as it was.", "Without spin–orbit coupling, which lowers free atoms of Tl, Pb, Bi and Po, the cohesive energy is too high.", "A label such as Na1 counts that element's sites, in the structure's order.", "The formation energy is relative to bcc Na, hcp Tl, black P (measured enthalpies usually start from red P or else from white P, which lies higher) and O₂ molecules.", "Our list of phases has no other structure of this formula, so none was compared.", "The gap in r²SCAN is typically 20 to 30% too narrow, by our tests."], "values": {"formation_energy_eV_per_atom": -2.167, "energy_above_hull_meV_per_atom": 0, "cohesive_energy_eV_per_atom": 4.65, "band_gap_eV": 2.5, "gap_is_direct": false, "least_direct_gap_eV": 2.8, "density_g_per_cm3": 4.52, "volume_Å3_per_atom": 12.16, "magnetic_order": "none", "formation_energy_with_spin_orbit_eV_per_atom": -2.159, "band_gap_with_spin_orbit_eV": 2.51, "least_direct_gap_with_spin_orbit_eV": 2.81, "dimensions_of_bonding": 3, "is_polar": false, "nearest_neighbours_Å": {"P–O": 1.51, "Na–O": 2.25, "Tl–O": 2.25}, "neighbours": {"Na1": "6 O (2 at 2.25 and 4 at 2.44 Å) [NaO₆ octahedron, angles 77 to 103°]", "Na2": "8 O (4 at 2.28 to 2.44 and 4 at 2.81 to 2.90 Å) [2 more O at 3.38 Å]", "Tl": "6 O (2 at 2.25 and 4 at 2.28 Å) [TlO₆ octahedron, angles 84 to 96°]", "P": "4 O (1 at 1.51, 1 at 1.54 and 2 at 1.57 Å)", "O1": "1 P at 1.51 Å and 4 Na (1 at 2.25, 1 at 2.28 and 2 at 2.90 Å)", "O2": "1 P at 1.54 Å, 1 Tl at 2.25 Å and 1 Na at 2.35 Å", "O3": "1 P at 1.57 Å, 1 Tl at 2.28 Å and 3 Na (2 at 2.44 and 1 at 2.81 Å)"}, "shortest_distances_of_other_pairs_Å": {"Na–P": 3.02, "Na–Na": 3.08, "Na–Tl": 3.44}, "lowest_mixture_of_other_formulas": [{"formula": "Na4P2O7", "space_group": "P2_12_12_1", "share_of_atoms": 0.619, "formation_energy_eV_per_atom": -2.422, "structure_is_from": "the Materials Project"}, {"formula": "NaTlP2O7", "space_group": "P-1", "share_of_atoms": 0.262, "formation_energy_eV_per_atom": -2.078, "structure_is_by_analogy": true}, {"formula": "Tl2O3", "space_group": "Ia-3", "share_of_atoms": 0.119, "formation_energy_eV_per_atom": -0.783, "structure_is_from": "the Materials Project"}], "energy_above_that_mixture_meV_per_atom": -31}, "structure": {"cell": {"a": 8.742, "b": 5.545, "c": 7.022, "beta": 90.67}, "sites": [["Na", "2a", 0, 0, 0], ["Na", "4i", 0.3122, 0, 0.2065], ["Tl", "2c", 0, 0, 0.5], ["P", "4i", 0.3465, 0, 0.7235], ["O", "4i", 0.2414, 0, 0.8925], ["O", "4i", 0.2565, 0, 0.5334], ["O", "8j", 0.0467, 0.2736, 0.2661]], "relaxed_in": "r²SCAN", "before_relaxation": {"source": "a calculated one, made by putting other elements into a structure from the Materials Project or the Crystallography Open Database and relaxing it with the learned potential PET-OMat", "space_group": "C2/m", "cell": {"a": 8.875, "b": 5.619, "c": 7.154, "beta": 90.32}, "sites": [["Na", "2a", 0, 0, 0], ["Na", "4i", 0.3129, 0, 0.2096], ["Tl", "2c", 0, 0, 0.5], ["P", "4i", 0.3454, 0, 0.7252], ["O", "4i", 0.2433, 0, 0.8954], ["O", "4i", 0.255, 0, 0.5381], ["O", "8j", 0.0483, 0.2742, 0.2663]]}}, "notes_on_the_results": {"notes": ["Through its 6 O, Na1 shares faces with 2 Na, edges with 4 Na and 2 Tl, and corners with 6 P. Through its 8 O, Na2 shares faces with 1 Na and 1 Tl, edges with 4 Na and 3 P, and corners with 6 Na, 2 Tl and 2 P. Through its 6 O, Tl shares faces with 2 Na, edges with 2 Na, and corners with 4 Na and 6 P. Through its 4 O, P shares edges with 3 Na, and corners with 5 Na and 3 Tl.", "The relaxed crystal is itself among the listed phases, one built by analogy with a form of Na₃InP₂O₈.", "No moments survive from a start with parallel spins.", "The band gap is indirect, from the zone-boundary point k = (1, 0, 0) to Γ. The least direct gap lies at Γ. Here k is in the reciprocal axes of the conventional cell."]}, "run_times": {"relaxation_and_ground_state": ["The learned potential PET-MAD, first guess at the structure, which DFT may not use (14 atoms): 10 s on 4 vCPUs (AMD EPYC).", "r²SCAN single point, 3 runs (14 atoms): from 7 s (45 k-points) to 20 s (245 k-points) on 4 vCPUs (Intel Xeon), summing to 41 s.", "r²SCAN relaxation (14 atoms, 64 k-points, 5 steps): 6 s on 16 vCPUs (AMD EPYC).", "r²SCAN single point with band energies (14 atoms, 64 k-points, bands at 107 k-points): 12 s on 16 vCPUs (Intel Xeon).", "r²SCAN single point with band energies (14 atoms, 64 k-points, bands at 10 k-points): 9 s on 4 vCPUs (Intel Xeon).", "r²SCAN+SOC single point with band energies (14 atoms, 45 k-points, bands at 12 k-points): 10 s on 16 vCPUs (Intel Xeon).", "Together these used 11 vCPU-minutes."]}}